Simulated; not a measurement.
{"formula": "RbAcRhO3", "space_group": "C2/m", "property": "band gap", "method": {"name": "HSE06, without phonons or spin–orbit coupling", "program": "dft", "known_error": "In our tests HSE06 left no gap in two magnets that are measured to have one of about 1 eV or more."}, "notes": ["The calculation keeps the crystal's symmetry, so it could miss a gap that needs orbitals or charges to order, or atoms to pair.", "Spin–orbit coupling, which is left out, can open a gap in a partly filled 4d or 5d shell.", "An atomic sphere holds only a third to three quarters of a 4d or 5d ion's spin.", "The remaining notes are on the crystal's structure and ground state.", "Without a U, r²SCAN can turn an insulating oxide or halide with moments into a metal.", "The magnetic orders were compared without spin–orbit coupling, which is strong on Rh, and can change which is lowest.", "r²SCAN can give a metal moments that are too large, or that the real one lacks, and can choose the wrong order."], "values": {"band_gap_eV": 0.0, "sizes_of_the_largest_moments_within_atomic_spheres_μB": {"Rh": 0.6, "O": 0.25}}, "structure": {"cell": {"a": 13.939, "b": 3.932, "c": 8.057, "beta": 106.13}, "sites": [["Rb", "4i", 0.1376, 0, 0.0611], ["Rh", "4i", 0.4928, 0, 0.7117], ["Ac", "4i", 0.1514, 0, 0.5842], ["O", "4i", 0.0076, 0, 0.2939], ["O", "4i", 0.3359, 0, 0.6275], ["O", "4i", 0.3534, 0, 0.2201]], "relaxed_in": "r²SCAN", "starting_structure": "a calculated one from the Alexandria database"}, "ground_state": {"method": "r²SCAN", "program": "dft", "energy_above_hull_meV_per_atom": 28, "band_gap_eV": 0.0, "band_gap_with_spin_orbit_eV": 0.0, "magnetic_order": "antiferromagnetic"}, "run_times": {"this_property": ["HSE06 single point with band energies, 2 runs (24 atoms, 15 k-points, bands at 3 k-points, spin-polarised): 77 s to 1.9 min each on 32 vCPUs (Intel Xeon).", "PBEsol+U single point, 4 runs (24 atoms, 6 k-points, spin-polarised): 24 s to 3.6 min each on 4 vCPUs (Intel Xeon), summing to 8.2 min.", "PBEsol+U search for the lowest filling of the orbitals (24 atoms, 6 k-points, spin-polarised, light settings): 17 s on 4 vCPUs (Intel Xeon).", "Together these used 2.3 vCPU-hours."]}}